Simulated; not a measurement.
{"formula": "RbTlMoS4", "space_group": "Cmcm", "property": "relaxed structure and formation energy", "method": {"name": "r²SCAN+rVV10", "program": "our DFT code"}, "notes": ["The values with spin–orbit coupling rest on a further run, with no atom moved. All the others leave it out. In our tests on six compounds, our DFT code and VASP differed by 0.01 eV per atom on average in the coupling's effect on the formation energy.", "The hull is built from a list of measured and predicted phases of these elements, in the same method. Most of those were relaxed by a learned potential and then loosely by DFT, which in a few left the potential's cell as it was.", "In our tests the cohesive energies of 22 transition metals missed by 0.4 eV per atom on average, and a compound carries its elements' errors in proportion.", "Without spin–orbit coupling, which lowers free atoms of Tl, Pb, Bi and Po, the cohesive energy is too high.", "A label such as S1 counts that element's sites, in the structure's order.", "The formation energy is relative to bcc Rb, hcp Tl, bcc Mo and orthorhombic S₈.", "Our list of phases has no other structure of this formula, so none was compared.", "Without spin–orbit coupling, a narrow gap in r²SCAN+rVV10 of a compound of Sb, Te, Hg or Tl can be too wide as well as too narrow."], "values": {"formation_energy_eV_per_atom": -0.798, "energy_above_hull_meV_per_atom": 84, "cohesive_energy_eV_per_atom": 3.87, "band_gap_eV": 0.9, "gap_is_direct": false, "least_direct_gap_eV": 1.01, "density_g_per_cm3": 3.97, "volume_Å3_per_atom": 30.73, "magnetic_order": "none", "formation_energy_with_spin_orbit_eV_per_atom": -0.775, "band_gap_with_spin_orbit_eV": 0.86, "least_direct_gap_with_spin_orbit_eV": 0.98, "dimensions_of_bonding": 3, "is_polar": false, "nearest_neighbours_Å": {"Mo–S": 2.18, "Tl–S": 3.12, "Rb–S": 3.35}, "neighbours": {"Rb": "10 S at 3.35 to 4.00 Å and 2 Mo at 3.98 Å", "Tl": "6 S (4 at 3.12 and 2 at 3.13 Å) [TlS₆ octahedron, angles 68 to 112°]", "Mo": "4 S (2 at 2.18 and 2 at 2.20 Å) [MoS₄ tetrahedron]", "S1": "1 Mo at 2.18 Å, 1 Tl at 3.13 Å and 3 Rb (1 at 3.37 and 2 at 4.00 Å)", "S2": "1 Mo at 2.20 Å, 2 Tl at 3.12 Å and 2 Rb at 3.35 and 3.57 Å"}, "lowest_mixture_of_other_formulas": [{"formula": "RbTlS2", "space_group": "C2/c", "share_of_atoms": 0.571, "formation_energy_eV_per_atom": -0.799, "structure_is_from": "the Materials Project"}, {"formula": "MoS2", "space_group": "P6_3/mmc", "share_of_atoms": 0.429, "formation_energy_eV_per_atom": -0.991, "structure_is_from": "the Materials Project"}], "energy_above_that_mixture_meV_per_atom": 84}, "structure": {"cell": {"a": 7.069, "b": 11.903, "c": 10.226}, "sites": [["Rb", "4c", 0, 0.2929, 0.25], ["Tl", "4a", 0, 0, 0], ["Mo", "4c", 0, 0.639, 0.25], ["S", "8f", 0, 0.2551, 0.5763], ["S", "8g", 0.2526, 0.5314, 0.25]], "relaxed_in": "r²SCAN+rVV10", "before_relaxation": {"source": "a calculated one from the Alexandria database", "space_group": "Cmcm", "cell": {"a": 7.286, "b": 12.391, "c": 10.306}, "sites": [["Rb", "4c", 0, 0.307, 0.25], ["Tl", "4a", 0, 0, 0], ["Mo", "4c", 0, 0.6481, 0.25], ["S", "8f", 0, 0.2492, 0.5769], ["S", "8g", 0.2484, 0.5449, 0.25]]}}, "notes_on_the_results": {"notes": ["DFT reaches this structure both by itself and after a learned potential has taken the relaxation's first steps. No distortion of lower symmetry was looked for, except any that an order of spins or orbitals brings, so the crystal may be unstable against one.", "Through its 6 S, Tl shares edges with 2 Tl, and corners with 6 Mo. Through its 4 S, Mo shares corners with 6 Tl. That count leaves out Rb.", "No moments survive from a start with parallel spins.", "The band gap is indirect, from Γ to the zone-boundary point k = (0, 1, 0). The least direct gap lies at Γ. Here k is in the reciprocal axes of the conventional cell."], "on_the_method": {"known_error": "On compounds with a large volume per atom in our tests, it missed measured formation enthalpies by 0.06 eV per atom and volumes by 1.7% on average. Its competing phases and elements may have used any of our builds. Put on one zero, their energies agreed within 0.13 meV per atom in nine of ten, but about one magnetic run in fifty ended in another state."}}, "run_times": {"relaxation_and_ground_state": ["The learned potential PET-MAD, first guess at the structure, which DFT may not use (14 atoms): 10 s on 4 vCPUs (AMD EPYC).", "Our DFT code, r²SCAN+rVV10 single point, 3 runs (14 atoms): from 16 s (32 k-points) to 42 s (24 k-points, spin-polarised) on 4 vCPUs (Intel Xeon), summing to 99 s.", "Our DFT code, r²SCAN+rVV10 single point, 2 runs (14 atoms, 128 k-points): 10 s each on 16 vCPUs (Intel Xeon).", "Our DFT code, r²SCAN+rVV10 relaxation, 4 runs (14 atoms): from 3 s (24 k-points, 2 steps) to 13 s (24 k-points, 7 steps) on 16 vCPUs, summing to 35 s.", "Our DFT code, r²SCAN+rVV10 relaxation (14 atoms, 16 k-points, 6 steps): 33 s on 4 vCPUs (Intel Xeon).", "Our DFT code, r²SCAN+rVV10 single point with band energies (14 atoms, 63 k-points, bands at 71 k-points): 10 s on 16 vCPUs (Intel Xeon).", "Our DFT code, r²SCAN+rVV10 single point with band energies (14 atoms, 63 k-points, bands at 8 k-points): 22 s on 4 vCPUs (Intel Xeon).", "Our DFT code, r²SCAN+rVV10+SOC single point with band energies (14 atoms, 32 k-points, bands at 11 k-points): 19 s on 16 vCPUs (Intel Xeon).", "Together these used 33 vCPU-minutes."]}}